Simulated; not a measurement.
{"formula": "ZnInGaO4", "space_group": "R3m", "property": "a dopant's or impurity's charge states, levels and formation energy", "of": {"defect": "Ge on Zn's site"}, "series": ["Guests on Zn's site in ZnInGaO4 (R3m)", "Ge on Zn's site in different crystals"], "results": {"r²SCAN": {"method": {"name": "r²SCAN supercell at one k-point, searched from several starting structures in PBEsol, corrected for its size, and set against HSE06's band edges, with the energies of the states that are stable or nearly so from a larger supercell of 175 atoms", "program": "VASP 6.6.1 for the supercells and the alignment of the band edges, and our DFT code for the host's permittivities, gap in HSE06 and competing phases, with our own scripts for the search, the relaxations and the size correction", "known_error": "As it's run here, against 16 measured levels of s and p elements on a site (12 in Si or Ge), this method was 0.09 eV off on average, or 7% of the gap (34% at worst), where guessing mid-gap is 31% off. That passed our mark. It gave no value for 2 more. The tests of the method as it's run here weren't blind: the calculation, and our rules for which values count, were refined after results on those cases had been seen, though nothing was fitted to them. Formation energies were checked only for 8 interstitial 3d metals in Si, and were 0.43 eV (16%) from measured ones on average, and mostly too low.", "formation_energies": "They are VASP's, all lowered by 0.12 eV, which is our DFT code's difference from it on single points at a charge of +2, each with its own elements. That is because VASP's PAW files here are lighter."}, "values": {"host_band_gap_in_HSE06_eV": 3.03, "stable_charges": [2, 1, 0], "further_charges_may_be_stable": true, "transition_levels": [{"charges": "+2/+1", "rests_on": "a hydrogen-like model with r²SCAN's band mass", "above_valence_band_eV": 2.92, "below_conduction_band_eV": 0.11, "kind": "shallow donor"}, {"charges": "+1/0", "rests_on": "a hydrogen-like model with r²SCAN's band mass", "above_valence_band_eV": 3.0, "below_conduction_band_eV": 0.03, "kind": "shallow donor"}], "formation_energy_with_fermi_level_at_valence_band_top_eV": {"+2": -5.39, "+1": -2.47, "0": 0.53}, "formation_energy_with_fermi_level_in_mid_gap_eV": -2.36, "growth_for_these_energies": {"favours_the_defect": "most", "chemical_potentials_from_elements_at_0_K_eV": {"Ge": 0.0, "Zn": -0.42}, "in_equilibrium_with": ["the phases into which the crystal would decompose, in its place", "elemental Ge", "solid ZnO from the Materials Project", "solid Zn₂GeO₄ from Alexandria"]}}, "bader_charges": {"method": "Bader's partition of r²SCAN's density in our DFT code, on VASP's structures and spins, in units of e. They are usually much smaller than formal charges.", "by_the_cell's_charge": {"+2": {"guest": 2.45, "atom_that_it_replaces": 1.32, "nearest_neighbours": [{"element": "O", "count": 4, "mean_charge": -1.3, "in_the_perfect_crystal": -1.31}]}}}, "second_code": {"method": "Our DFT code repeated the stable states in r²SCAN as single points on VASP's structures and spins, with its own PAW files and its own energies of the elements. It then searched each for a lower electronic state, with the spin free and the atoms held. The structures, the band edges, any change in a larger supercell and any hydrogen-like estimate are taken from the first calculation, so those aren't checked.", "formation_energy_from_the_elements_in_mid_gap": {"VASP_eV": -1.83, "dft_eV": -1.94, "difference_as_percent": -6.4}, "search_by_charge": {"+2": "It found no state more than 0.05 eV lower."}}}, "HSE06": {"method": {"name": "HSE06 supercell at one k-point, with the atoms relaxed from where r²SCAN left them after a search in PBEsol, and corrected for its size, with r²SCAN's changes of energy in a larger supercell of 175 atoms", "program": "Our DFT code, after the semilocal runs in VASP 6.6.1, with our own scripts for the search, the relaxations and the size correction", "known_error": "As it's run here, against 18 measured levels of s and p elements on a site (13 in Si or Ge), this method was 0.08 eV off on average, or 9% of the gap (36% at worst), and mostly too high, where guessing mid-gap is 32% off. That passed our mark. The tests of the method as it's run here weren't blind: the calculation, and our rules for which values count, were refined after results on those cases had been seen, though nothing was fitted to them."}, "values": {"host_band_gap_eV": 3.06, "stable_charges": [2, 1, 0], "further_charges_may_be_stable": true, "transition_levels": [{"charges": "+2/+1", "rests_on": "a hydrogen-like model with r²SCAN's band mass", "above_valence_band_eV": 2.95, "below_conduction_band_eV": 0.11, "kind": "shallow donor"}, {"charges": "+1/0", "rests_on": "a hydrogen-like model with r²SCAN's band mass", "above_valence_band_eV": 3.03, "below_conduction_band_eV": 0.03, "kind": "shallow donor"}]}}, "DD-RSH-CAM": {"method": {"name": "DD-RSH-CAM supercell at one k-point, with the atoms relaxed from where r²SCAN left them after a search in PBEsol, and corrected for its size, with r²SCAN's changes of energy in a larger supercell of 175 atoms", "program": "Our DFT code, after the semilocal runs in VASP 6.6.1, with our own scripts for the search, the relaxations and the size correction", "known_error": "As it's run here, against 16 measured levels of s and p elements on a site (13 in Si or Ge), this method was 0.10 eV off on average, or 10% of the gap (42% at worst), and mostly too high, where guessing mid-gap is 31% off. That passed our mark. It gave no value for 2 more. The tests of the method as it's run here weren't blind: the calculation, and our rules for which values count, were refined after results on those cases had been seen, though nothing was fitted to them."}, "values": {"host_band_gap_eV": 4.49, "stable_charges": [2, 1, 0], "further_charges_may_be_stable": true, "transition_levels": [{"charges": "+2/+1", "rests_on": "a hydrogen-like model with r²SCAN's band mass", "above_valence_band_eV": 4.38, "below_conduction_band_eV": 0.11, "kind": "shallow donor"}, {"charges": "+1/0", "rests_on": "a hydrogen-like model with r²SCAN's band mass", "above_valence_band_eV": 4.46, "below_conduction_band_eV": 0.03, "kind": "shallow donor"}]}}}, "agreement": "The functionals r²SCAN, HSE06 and DD-RSH-CAM agree that this defect can turn positive (a donor level), and that it is stable at a charge of +2, +1 and 0. A level counts here however deep it is, and needn't dope the crystal. Further charges may be stable in each. Of the levels that can be compared, (+2/+1) differs most: r²SCAN, HSE06 and DD-RSH-CAM make it shallow by the same hydrogen-like model, and differ by 2% of the gap. These results aren't independent: the hybrids start from r²SCAN's structures and spins, or from each other's, and try no other charge, and r²SCAN takes HSE06's band edges.", "formation_energy_from_the_elements_in_mid_gap": {"about": "The guest comes from its element at 0 K, and any atom that it replaces returns to its own, so no compound limits their chemical potentials. The Fermi level is in the middle of HSE06's gap, and each method has its own lowest charge there. The elements have r²SCAN's structures and magnetic orders in each method, but for weak moments and moves worth under 0.05 eV, and any change that r²SCAN found in a larger supercell is added in each. Unless it's noted otherwise, the r²SCAN and rev-vdW-DF2 values are VASP's, shifted by our DFT code's difference from it on single points in r²SCAN. The HSE06 value comes from the same code and supercells as its levels, with no dispersion forces. The rev-vdW-DF2 value comes from single points in VASP on r²SCAN's structures and spins, at each charge within 0.5 eV of the lowest in r²SCAN. HSE06's and rev-vdW-DF2's formation energies haven't been checked against measurements.", "r²SCAN": {"program": "VASP, shifted towards our DFT code", "charge": 2, "energy_eV": -1.94}, "HSE06": {"program": "our DFT code", "charge": 2, "energy_eV": -2.09, "by_charge_with_fermi_level_at_valence_band_top_eV": {"+2": -5.15}}, "rev-vdW-DF2": {"program": "VASP, shifted towards our DFT code", "charge": 2, "energy_eV": -1.92}, "agreement": {"on_the_sign": "they agree", "spread_eV": 0.17, "spread_as_percent_of_the_mean_size": 9}}, "explaining_quantities": {"about": "These are for the first supercell, and the charges that came out stable, except those whose energy is only an estimate. Each functional relaxes from the last one's structure, and stops once it's predicted to gain under 8 meV more (16 in r²SCAN, after its first step), so distances may be a few hundredths of an Å off its own minimum, or still the last one's. One k-point can split bonds that should be equal, by as much as 6% for a soft centre in a narrow gap, and so a splitting of that size doesn't show a real distortion. A guest's move off its site may be false too. Orbitals are Kohn–Sham ones at the supercell's one k-point, which misses the band edges, and count from that functional's own valence-band top with no correction for the cell's charge, so they aren't transition levels. The nearest atoms needn't all be bonded.", "host_band_edges_on_r²SCAN's_structure_with_the_mean_potentials_aligned": {"r²SCAN": {"valence_band_top_eV": 0.0, "conduction_band_bottom_eV": 1.76}, "HSE06": {"valence_band_top_eV": -0.96, "conduction_band_bottom_eV": 2.07}}, "host_static_permittivity_in_r²SCAN_principal_values": [9.4, 9.4, 13.0], "r²SCAN": {"moments_and_shares": "within VASP's atomic spheres", "nearest_atoms_of_the_replaced_atom_Å": {"O": [1.97, 1.99, 1.99, 1.99]}, "by_charge": {"+2": {"nearest_atoms_Å": {"O": [1.8, 1.81, 1.81, 1.83]}, "guest_off_its_site_Å": 0.06, "largest_move_of_a_host_atom_Å": 0.2, "the_cell's_moment_μB": 0, "highest_filled_orbital": {"eV": -0.3, "percent_on_the_guest": 0}, "lowest_empty_orbital": {"eV": 2.53, "percent_on_the_guest": 2}}}}, "HSE06": {"moments_and_shares": "Hirshfeld's and Voronoi's, in our DFT code", "nearest_atoms_of_the_replaced_atom_Å": {"O": [1.98, 2.0, 2.0, 2.0]}, "by_charge": {"+2": {"nearest_atoms_Å": {"O": [1.78, 1.78, 1.78, 1.8]}, "guest_off_its_site_Å": 0.01, "largest_move_of_a_host_atom_Å": 0.22, "the_cell's_moment_μB": 0, "highest_filled_orbital": {"eV": -0.27, "percent_on_the_guest": 0}, "lowest_empty_orbital": {"eV": 3.86, "percent_on_the_guest": 2}}}}, "DD-RSH-CAM": {"moments_and_shares": "Hirshfeld's and Voronoi's, in our DFT code", "nearest_atoms_of_the_replaced_atom_Å": {"O": [1.99, 2.0, 2.0, 2.0]}, "by_charge": {"+2": {"nearest_atoms_Å": {"O": [1.77, 1.77, 1.77, 1.79]}, "guest_off_its_site_Å": 0.02, "largest_move_of_a_host_atom_Å": 0.24, "the_cell's_moment_μB": 0, "highest_filled_orbital": {"eV": -0.19, "percent_on_the_guest": 0}, "lowest_empty_orbital": {"eV": 5.34, "percent_on_the_guest": 2}}}}}, "structure": {"host": {"relaxed_in": "r²SCAN", "relaxed_by": "our DFT code", "cell": {"a": 3.311, "c": 25.765}, "sites": [["Zn", "3a", 0, 0, 0], ["In", "3a", 0, 0, 0.2157], ["Ga", "3a", 0, 0, 0.4317], ["O", "3a", 0, 0, 0.0977], ["O", "3a", 0, 0, 0.3553], ["O", "3a", 0, 0, 0.5074], ["O", "3a", 0, 0, 0.9235]], "starting_structure": "a calculated one from the Materials Project"}, "defect_in_r²SCAN": {"supercell_vectors_Å": [[-4.966, -8.601, 0.0], [4.966, -8.601, 0.0], [-1.655, -4.779, 8.588]], "the_16_nearest_atoms_from_the_guest_by_charge_Å": {"+2": [["O", -1.52, -0.87, 0.41], ["O", 0.0, 1.76, 0.42], ["O", 1.52, -0.88, 0.42], ["O", 0.01, 0.0, -1.83], ["O", 0.01, 0.0, 2.33], ["Ga", 0.0, 1.91, 2.54], ["Ga", -1.65, -0.95, 2.54], ["Ga", 1.66, -0.96, 2.56], ["Zn", 1.64, -2.91, -0.08], ["Zn", 3.34, 0.03, -0.08], ["Zn", -1.65, -2.92, -0.04], ["Zn", 1.7, 2.89, -0.04], ["Zn", -3.36, 0.03, -0.07], ["Zn", -1.71, 2.9, -0.07], ["In", 0.0, 1.94, -3.07], ["In", -1.68, -0.97, -3.07]]}}}, "notes": {"on all the methods": ["Charges from +2 to 0 were calculated, in a supercell of 63 atoms whose images lie 9.9 Å apart. There, at one mean-value k-point, away from Γ, VASP relaxed 15 defect structures with PBEsol, and then, with r²SCAN, the best at each charge that the defect held. A relaxation stops, often at its first step in the second functional, once it is predicted to gain under 4 meV more in the first or 8 meV in the second (16 after its first step), and that gain is counted. One that runs out of steps may have up to 50 meV left. The size correction (after Kumagai and Oba) uses a static permittivity of 9.4 to 13.0 by axis. Of the structures in PBEsol, 4 began from random distortions, at a charge of +2. Where PBEsol left other forms near the best there, the lowest few were relaxed in r²SCAN too. That stage found no clearly lower state that is counted.", "No run was made at a negative charge, since the search stops where PBEsol shows no level of the defect's own for more electrons, so such a state isn't ruled out.", "Only the nearest neighbours are listed, so longer bonds may be left out.", "Every value leaves out spin–orbit coupling, which in r²SCAN narrows the host's gap by 0.02 eV (1%).", "The host was relaxed with its symmetry kept. On a coarser k-mesh that both codes took, VASP's gap with the supercell's PAW files differs from our DFT code's in HSE06 by −0.051 eV (−1.7%), and in DD-RSH-CAM by −0.065 eV (−1.5%). The conduction-band bottom is set by our DFT code's gap, so depths below it from VASP's cells would change by as much against VASP's own.", "DD-RSH-CAM's share of exact exchange comes from the electronic permittivity in r²SCAN, and wasn't made self-consistent. Fitted to the screening in the random-phase approximation on r²SCAN's bands, its inverse range is 1.45 Å⁻¹.", "The search can still miss a lower structure. In 91 settled defects of a random sample, twelve further random starting structures at each charge that they held lowered the least energy at some Fermi level by over 0.1 eV in 11, in r²SCAN's first supercell. The median of those falls was 0.4 eV (17% of the gap), and the largest 1.9 eV. Counting unstable charges too, 27 of 424 states fell by over 0.1 eV. This record's values include no such further random structures.", "To scale any error here, 0.1 eV is 3.3% of this crystal's gap in HSE06. The tests and other runs of ours that the methods' notes cite mostly used earlier builds of the programs."], "on r²SCAN": ["Aligned by the mean electrostatic potential, HSE06's valence-band top lies 0.96 eV below r²SCAN's, and its conduction-band bottom 0.32 eV above r²SCAN's, whose gap is 1.76 eV with the supercell's settings. Unless it is said below, a deep level stays put while those edges move, so its depth changes by that edge's shift.", "With r²SCAN, VASP also relaxed the states that are stable or nearly so in a larger supercell, of 175 atoms whose images lie 12.8 Å apart, and corrected them likewise. That changed their energies by −0.05 eV at +2. The results include those changes, while the structures are the first cell's. Any other charge takes the change of the nearest one that was repeated. Counting from the valence-band top, the first cell alone gave (+2/+1) shallow, about 0.11 eV from the conduction-band bottom by a hydrogen-like model; (+1/0) shallow, about 0.029 eV from the conduction-band bottom by a hydrogen-like model.", "The level (+2/+1) is shallow: no deeper state of its electron was found by a search that began in PBEsol, and a hydrogen-like model with a calculated band mass of 0.23 free-electron masses binds it by roughly 0.11 eV. The level (+1/0) is shallow: no deeper state of its electron was found by a search that began in PBEsol, and a hydrogen-like model with a calculated band mass of 0.23 free-electron masses binds it by roughly 0.029 eV.", "At a charge of +2, it has 4 O at 1.81 Å, where Zn had 4 O at 1.99 Å.", "These energies put the crystal 22 meV per atom above its competing phases of other formulas, which is within the functional's error, so it is taken as level with them, which narrows the chemical potentials' range or fixes them.", "O₂ is taken as no richer than at 1000 K and 1 bar, and all else is at 0 K. With the Fermi level less than 2.69 eV above the valence-band top its energy is below zero, so it would form until it had pushed the Fermi level back.", "HSE06 often makes so wide a gap too narrow, by a few tenths of an eV or, in the widest, by over 2 eV, so levels may lie further from one edge or both than is given, and one just inside the true gap may be missed. The edges' error also passes into the formation energies of charged states, and of those with a shallow or localised carrier.", "The chemical potentials rest on energies at 0 K in r²SCAN, by our DFT code, of the elements, the host and any competing phases, each relaxed within its symmetry and searched for lower magnetic states in small cells. Those phases were picked from lists of known and predicted crystals by earlier calculations and learned potentials' estimates, so one may have been missed. Unmeasured cells that seem to be only the host with a little of the guest weren't counted."], "on HSE06": ["Our DFT code then relaxed the perfect cell and two of the defect's structures in HSE06, on the same lattice. The perfect cell's atoms moved by up to 0.01 Å, which gained 0.02 eV, and the defect's structures were given the same moves beforehand. The valence-band top and the gap of 3.06 eV are HSE06's by our DFT code for the crystal's own cell, whose atoms were relaxed likewise, but on a k-mesh and with its symmetry kept. That widened the gap by 0.03 eV.", "At each structure's end our DFT code searched for a lower electronic state, with the net spin free. The atoms were held in that search, so it can miss a state that is lower only once they have moved. For the states that count it found none more than 0.03 eV lower.", "With r²SCAN, VASP also relaxed the states that are stable or nearly so in a larger supercell, of 175 atoms whose images lie 12.8 Å apart, and corrected them likewise. That changed their energies by −0.05 eV at +2. HSE06 wasn't run in that cell, and its energies at those charges are given the same changes. Any other charge takes the change of the nearest one that was repeated.", "As the Fermi level rises through the gap, the defect's charge goes from +2 to +1, then 0. (+2/+1) is shallow: no deeper state of its electron was found, and a hydrogen-like model with a calculated band mass of 0.23 free-electron masses binds it by roughly 0.11 eV. (+1/0) is shallow: no deeper state of its electron was found, and a hydrogen-like model with a calculated band mass of 0.23 free-electron masses binds it by roughly 0.029 eV. No negative state was found to be stable in the gap.", "Counting from the valence-band top, the study from r²SCAN's energies, in HSE06's gap of 3.03 eV on r²SCAN's structure, has (+2/+1) shallow, about 0.11 eV from the conduction-band bottom by a hydrogen-like model; (+1/0) shallow, about 0.029 eV from the conduction-band bottom by a hydrogen-like model.", "At a charge of +2, it has 4 O at 1.79 Å, where Zn had 4 O at 1.99 Å.", "In HSE06 some of the charge is in a band at a charge of +1, so that state is left out.", "The defect's own relaxation in HSE06 gained 0.07 eV at +2.", "These further numbers aren't settled. A state at a charge of +1 isn't counted, since some of the charge is in a band. If it is counted, then by HSE06's own states, at +2 and +1, (+2/+1) lies 0.22 eV inside the conduction band. The energy of so spread an electron depends on the cell. At its one k-point, the perfect crystal's lowest empty level lies 0.99 eV above the conduction-band bottom, and the electron gains up to 0.18 eV by exchange with itself.", "A shallow level's depth isn't the hybrid's own, since the model takes the mass and permittivity that the study in r²SCAN used. HSE06 often makes so wide a gap too narrow, by a few tenths of an eV or, in the widest, by over 2 eV, so levels may lie further from one edge or both than is given, and one just inside the true gap may be missed."], "on DD-RSH-CAM": ["Our DFT code then relaxed the perfect cell and two of the defect's structures in DD-RSH-CAM, on the same lattice. The perfect cell's atoms moved by up to 0.02 Å, which gained 0.06 eV, and the defect's structures were given the same moves beforehand. The valence-band top and the gap of 4.49 eV are DD-RSH-CAM's by our DFT code for the crystal's own cell, whose atoms were relaxed likewise, but on a k-mesh and with its symmetry kept. That widened the gap by 0.06 eV. DD-RSH-CAM's share of exact exchange falls from 100% at short range to 24% at long range, which is the inverse of the crystal's electronic permittivity, and is half way between at 0.3 Å.", "At each structure's end our DFT code searched for a lower electronic state, with the net spin free. The atoms were held in that search, so it can miss a state that is lower only once they have moved. For the states that count it found none more than 0.03 eV lower.", "With r²SCAN, VASP also relaxed the states that are stable or nearly so in a larger supercell, of 175 atoms whose images lie 12.8 Å apart, and corrected them likewise. That changed their energies by −0.05 eV at +2. DD-RSH-CAM wasn't run in that cell, and its energies at those charges are given the same changes. Any other charge takes the change of the nearest one that was repeated.", "As the Fermi level rises through the gap, the defect's charge goes from +2 to +1, then 0. (+2/+1) is shallow: no deeper state of its electron was found, and a hydrogen-like model with a calculated band mass of 0.23 free-electron masses binds it by roughly 0.11 eV. (+1/0) is shallow: no deeper state of its electron was found, and a hydrogen-like model with a calculated band mass of 0.23 free-electron masses binds it by roughly 0.029 eV. No negative state was found to be stable in the gap.", "Counting from the valence-band top, the study from r²SCAN's energies, in HSE06's gap of 3.0 eV, has (+2/+1) shallow, about 0.11 eV from the conduction-band bottom by a hydrogen-like model; (+1/0) shallow, about 0.029 eV from the conduction-band bottom by a hydrogen-like model.", "At a charge of +2, it has 4 O at 1.77 Å, where Zn had 4 O at 2.00 Å.", "In DD-RSH-CAM some of the charge is in a band at a charge of +1, so that state is left out.", "The defect's own relaxation in DD-RSH-CAM gained 0.14 eV at +2.", "These further numbers aren't settled. A state at a charge of +1 isn't counted, since some of the charge is in a band. If it is counted, then by DD-RSH-CAM's own states, at +2 and +1, (+2/+1) lies 0.07 eV below the conduction-band bottom. The energy of so spread an electron depends on the cell. At its one k-point, the perfect crystal's lowest empty level lies 1.03 eV above the conduction-band bottom, and the electron gains up to 0.48 eV by exchange with itself.", "A shallow level's depth isn't the hybrid's own, since the model takes the mass and permittivity that the study in r²SCAN used. In our tests on oxides of Zn, Cd or main-group metals, DD-RSH-CAM's gap was usually wider than the measured one, in nine of them by 0.7 eV on average. So this gap may be too wide, and levels may lie nearer one edge or both than is given."]}, "run_times": ["HSE06 single point, with a search for lower states, in our DFT code (63 atoms): 171 s on 8 vCPUs (AMD EPYC).", "HSE06 relaxation, with a search for lower states, in our DFT code (63 atoms): 124 s on 8 vCPUs (AMD EPYC).", "HSE06 band edges of the host in our DFT code (7 atoms): 11 s on 16 vCPUs (AMD EPYC).", "HSE06 relaxation of the host's own cell in our DFT code (7 atoms): 36 s on 8 vCPUs (AMD EPYC).", "HSE06 band edges of the host in our DFT code (7 atoms): 19 s on 8 vCPUs (AMD EPYC).", "HSE06 relaxation, with a search for lower states, in our DFT code, 2 runs (63 atoms): 19 to 23 s each on one H200.", "DD-RSH-CAM single point, with a search for lower states, in our DFT code (63 atoms): 296 s on 8 vCPUs (AMD EPYC).", "DD-RSH-CAM relaxation, with a search for lower states, in our DFT code (63 atoms): 214 s on 8 vCPUs (AMD EPYC).", "DD-RSH-CAM band edges of the host in our DFT code (7 atoms): 19 s on 16 vCPUs (AMD EPYC).", "DD-RSH-CAM relaxation of the host's own cell in our DFT code (7 atoms): 60 s on 8 vCPUs (AMD EPYC).", "DD-RSH-CAM band edges of the host in our DFT code (7 atoms): 63 s on 8 vCPUs (Intel Xeon).", "DD-RSH-CAM relaxation, with a search for lower states, in our DFT code, 2 runs (63 atoms): 21 to 38 s each on one H200.", "HSE06 single point of a reference in our DFT code, 2 runs (2 atoms): 20 to 28 s each on 8 vCPUs (AMD EPYC).", "r²SCAN single point, with a search for lower states, in our DFT code, 2 runs (63 atoms): 28 to 30 s each on 8 vCPUs (AMD EPYC).", "r²SCAN single point of a reference in our DFT code, 2 runs (2 atoms): 4 to 6 s each on 8 vCPUs (AMD EPYC)."]}